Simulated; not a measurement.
{"formula": "ScMgZn2", "space_group": "Fm-3m", "property": "plasma frequency and Fermi velocity", "method": {"name": "r²SCAN", "program": "The DFT code and BoltzTraP2 26.3.1", "known_error": "In our tests on 28 metals, its plasma frequencies missed the measured ones by 13% in the median and were mostly too high, most of all in the magnets Fe and FeSn, at 1.7 and 2.6 times the measured."}, "notes": ["BoltzTraP2 interpolated the bands from 104 irreducible k-points. The sums over the Fermi surface are at 300 K, without spin–orbit coupling. The plasma frequency is Drude's, unscreened. All electrons are taken to have one mean free path λ, which isn't calculated. Correlations that make electrons heavier are left out."], "values": {"plasma_frequency_eV": 5.7, "rms_fermi_velocity_1e5_m_per_s": 8.24, "resistivity_times_mean_free_path_1e-16_ohm_m2": 12.6}, "structure": {"cell": {"a": 6.537}, "sites": [["Sc", "4a", 0, 0, 0], ["Mg", "4b", 0.5, 0.5, 0.5], ["Zn", "8c", 0.25, 0.25, 0.25]], "relaxed_in": "r²SCAN", "starting_structure": "a calculated one from the Open Quantum Materials Database"}, "ground_state": {"method": "r²SCAN", "program": "dft", "energy_above_hull_meV_per_atom": 0, "magnetic_order": "none"}, "notes_on_the_results": {"notes": ["On their own k-mesh, these sums have 0.32 states per eV and atom at the Fermi level."]}, "run_times": {"this_property": ["r²SCAN single point with band energies, 3 runs (4 atoms, 9×9×9 k-mesh): from 5 s (bands at 45 k-points) to 11 s (bands at 320 k-points) on 4 vCPUs (AMD EPYC), summing to 25 s.", "BoltzTraP2, band interpolation and Boltzmann transport, 2 runs (4 atoms, 3 bands): 7 s (45 irreducible k-points) and 8 s (104 irreducible k-points) on 4 vCPUs (AMD EPYC).", "Together these used 2.7 vCPU-minutes."]}}